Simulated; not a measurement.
{"formula": "BaZnTe2O7", "space_group": "Ama2", "property": "point defect", "of": {"defect": "N on O's site", "site": ["O", "4b", 0.25, 0.4841, 0.9669]}, "method": {"name": "HSE06 supercell at one k-point, with the atoms held where r²SCAN left them after a search in PBEsol, and corrected for its size", "program": "VASP 6.6.1, with our DFT code for the band gap and the permittivities, and pydefect 0.10.1 for the correction"}, "notes": ["VASP then ran HSE06 on four of the defect's structures and on the perfect cell, with the atoms held. Those are the states that were stable in r²SCAN or might become so, and the hybrid hasn't tested any other charge. The valence-band top is the perfect cell's highest level, moved by r²SCAN's step from its k-point to the true top, and the gap of 3.6 eV is HSE06's by our DFT code. These values leave out spin–orbit coupling, which hardly changes the ground state's gap.", "Only the nearest neighbours are listed, so longer bonds may be left out.", "The remaining notes are on the crystal's structure and ground state.", "The gap of an oxide of Zn, Cd, In or tetravalent Sn in r²SCAN is often half the real one."], "caution": "Some of these results are doubtful; see the notes after them.", "values": {"host_band_gap_eV": 3.57, "stable_charges": [2, 1, 0, -1], "transition_levels": [{"charges": "+2/+1", "above_valence_band_eV": 0.68, "below_conduction_band_eV": 2.89}, {"charges": "+1/0", "above_valence_band_eV": 1.59, "below_conduction_band_eV": 1.98}, {"charges": "0/-1", "above_valence_band_eV": 1.74, "below_conduction_band_eV": 1.84}]}, "structure": {"cell": {"a": 5.56, "b": 15.405, "c": 7.323}, "sites": [["Ba", "4b", 0.25, 0.2105, 0], ["Zn", "4b", 0.25, 0.1152, 0.4838], ["Te", "4b", 0.25, 0.4223, 0.7385], ["Te", "4b", 0.25, 0.4266, 0.2547], ["O", "4a", 0, 0, 0.1287], ["O", "4b", 0.25, 0.3654, 0.4985], ["O", "4b", 0.25, 0.4841, 0.9669], ["O", "8c", 0.006, 0.1443, 0.6894], ["O", "8c", 0.0061, 0.3442, 0.8092]], "relaxed_in": "r²SCAN", "starting_structure": "a measured one from the Crystallography Open Database"}, "ground_state": {"method": "r²SCAN", "program": "our DFT code", "energy_above_hull_meV_per_atom": 0, "magnetic_order": "none"}, "notes_on_the_results": {"notes": ["Charges from +3 to −1 were calculated, in a supercell of 88 atoms whose images lie 10.2 Å apart. There, at one mean-value k-point, away from Γ, VASP relaxed 16 defect structures with PBEsol, and then, with r²SCAN, the best at each charge that the defect held. A relaxation stops, often at its first step in the second functional, once it is predicted to gain under 4 meV more in the first or 8 meV in the second, and that gain is counted. One that runs out of steps may have up to 50 meV left. The size correction (after Kumagai and Oba) uses a static permittivity of 9.3 to 19.0 by axis. Of three sites it is on the one that is lowest at a charge of −1, by 0.66 and 0.98 eV in PBEsol. Its other charges were started only there, and on another site its levels may differ. Of the five sites that O has, only three were calculated.", "As the Fermi level rises through the gap, the defect's charge goes from +2 to +1, then 0, then −1. (+2/+1) lies 0.68 eV above the valence-band top and 2.89 eV below the conduction-band bottom. (+1/0) lies 1.59 eV above the valence-band top and 1.98 eV below the conduction-band bottom. (0/−1) lies 1.74 eV above the valence-band top and 1.84 eV below the conduction-band bottom.", "Counting from the valence-band top, the study from r²SCAN's energies, in the same gap, has (+2/+1) at 0.79 eV; (+1/0) at 1.46 eV; (0/−1) at 1.87 eV.", "At a charge of −1, it has 2 Te at 1.95 to 2.02 Å and 1 Zn at 1.97 Å, where O had 2 Te at 1.92 to 2.29 Å and 1 Zn at 2.02 Å. At a charge of 0, with one unpaired electron and 79% of the atoms' spin on one N, it has 1 Zn at 1.99 Å and 2 Te at 2.02 to 2.27 Å, where O had 2 Te at 1.92 to 2.29 Å and 1 Zn at 2.02 Å. At a charge of +1, it has 1 O at 1.43 Å, 1 Zn at 2.03 Å and 1 Te at 2.10 Å, where O had 2 Te at 1.92 to 2.29 Å and 1 Zn at 2.02 Å (of which 1 Te is now 2.50 Å away), and lies 0.6 Å off the site, and one O atom has moved 0.8 Å towards the defect's site. At a charge of +2, with one unpaired electron and 61% of the atoms' spin on one N, it has 1 O at 1.34 Å and 1 Zn at 2.08 Å, where O had 2 Te at 1.92 to 2.29 Å and 1 Zn at 2.02 Å (of which 2 Te are now 2.18 to 2.73 Å away), and lies 0.7 Å off the site, and one O atom has moved 0.8 Å towards the defect's site.", "The charge 0 is stable by only 0.07 eV, which is within this method's error, so it may not be stable at all. HSE06 often makes so wide a gap too narrow, by a few tenths of an eV or, in the widest, by over 2 eV, so levels may lie further from one edge or both than is given, and one just inside the true gap may be missed."], "on_the_method": {"known_error": "Only two deep acceptors' levels were checked, which were 0.06 and 0.13 eV deeper than measured."}}, "run_times": {"this_property": ["Our DFT code, r²SCAN single point (22 atoms, 36 k-points): 19 s on 4 vCPUs (AMD EPYC).", "Our DFT code, HSE06 single point with band energies (22 atoms, 36 k-points, bands at 2 k-points): 2.7 min on 16 vCPUs (AMD EPYC).", "Our DFT code, r²SCAN single point with band energies (22 atoms, 64 k-points, bands at 4 k-points): 25 s on 4 vCPUs (AMD EPYC).", "Our DFT code, r²SCAN DFPT Γ-point phonons, permittivity and Born charges with their ground state (22 atoms, 48 k-points, further k-points of its own for the field's response): 2.1 min on 16 vCPUs (AMD EPYC).", "pydefect, finite-size charge corrections, 20 runs: 2 to 4 s each on 4 vCPUs, summing to 56 s.", "Its runs, timed or not, include those on the perfect crystal, and the semilocal search for the defect's structures."]}}